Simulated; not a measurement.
{"formula": "Y5Ga2Ge", "space_group": "I4/mcm", "property": "orbital make-up of the electronic states", "method": {"name": "r²SCAN, with Löwdin's projections of the states", "program": "our DFT code", "known_error": "In our tests on 61 crystals, our DFT code and VASP agreed within 0.05 eV on a centre and 1 point on a share nine times in ten, but another choice of orbitals often changes a share by 10 to 60% of itself, and typically moves a centre by 0.1 eV, or by 0.3 for an early metal's d and 0.7 for a metal's p."}, "notes": ["Our DFT code projects the states on free atoms' orbitals, made orthogonal by Löwdin's method, and our own script averages over energy, so counts and shares are approximate.", "A shell's centre is the mean energy of the middle 80% of its filled states, over all its element's atoms, and its marks are the means around their 10% and 90% points. Its count includes its share of the bonds, so a formally empty shell has one too.", "Energies are from the Fermi level, and states are counted down to −17 eV. A shell may have gaps between its marks, so its centre is a mean and needn't be a level. Weight in a distant band can pull a mark far out, and the centre too.", "Densities of states are of both spins, and are converged to about 5%, except beside narrow peaks and in dips. Those at the Fermi level are averaged over about 0.1 eV, so beside a steep edge they take in its tail.", "The rest of the states lies in shells that aren't named, such as most elements' outer s, or in no orbital, as between the atoms. Most metals' empty p shells aren't projected on, so their neighbours' counts and shares take in part of that weight.", "The d shell of Y is wide enough to take in part of the neighbours' states, so its weight in the filled states and at the Fermi level can be too high."], "values": {"filled_shells": {"Y 4d": {"electrons_per_atom": 2.0, "centre_eV": -1.68, "lower_mark_eV": -5.4, "upper_mark_eV": -0.3}, "Ga 4s": {"electrons_per_atom": 1.1, "centre_eV": -6.43, "lower_mark_eV": -7.5, "upper_mark_eV": -4.0}, "Ga 4p": {"electrons_per_atom": 2.5, "centre_eV": -1.81, "lower_mark_eV": -4.3, "upper_mark_eV": -0.7}, "Ge 4s": {"electrons_per_atom": 1.4, "centre_eV": -8.46, "lower_mark_eV": -8.7, "upper_mark_eV": -7.1}, "Ge 4p": {"electrons_per_atom": 3.3, "centre_eV": -2.26, "lower_mark_eV": -3.4, "upper_mark_eV": -1.1}}, "states_at_the_fermi_level_per_eV_per_atom": 0.8, "mean_states_per_eV_per_atom_in_ranges_from_the_fermi_level": {"−1.5 to 0 eV": 0.79, "−0.3 to 0 eV": 0.57, "0 to 0.3 eV": 1.19, "0 to 1.5 eV": 0.9}, "shares_at_the_fermi_level_percent": {"Y 4d": 81, "Ga 4p": 11, "Ge 4p": 1, "Ga 4s": 1, "the rest": 6}, "states_at_the_fermi_level_per_eV_per_atom_of_its_element": {"Y 4d": 1.04, "Ga 4s": 0.023, "Ga 4p": 0.35, "Ge 4s": 0.006, "Ge 4p": 0.077}}, "structure": {"cell": {"a": 7.697, "c": 13.699}, "sites": [["Y", "4c", 0, 0, 0], ["Y", "16l", 0.167, 0.667, 0.1472], ["Ga", "8h", 0.3749, 0.8749, 0], ["Ge", "4a", 0, 0, 0.25]], "relaxed_in": "r²SCAN", "starting_structure": "a calculated one from the Alexandria database"}, "ground_state": {"method": "r²SCAN", "program": "our DFT code", "energy_above_hull_meV_per_atom": 38, "magnetic_order": "none"}, "notes_on_the_results": {"notes": ["Within 1.5 eV of the Fermi level the density of states, per eV and atom and averaged over about 0.1 eV, is highest (1.62) at +0.35 eV. It stays above half of that from +0.03 to +0.88 eV. Within 1.5 eV of the Fermi level it is lowest (0.20) at the upper end of that range."]}, "run_times": {"this_property": ["Our DFT code, r²SCAN single point with density of states (16 atoms, 6×6×6 k-mesh, 10×10×10 k-mesh for the density of states): 63 s on 16 vCPUs (Intel Xeon)."]}}